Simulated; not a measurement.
{"formula": "CdSnBi2", "space_group": "I-42d", "property": "band gap", "method": {"name": "HSE06, without phonons or spin–orbit coupling, but for the values that name the coupling", "program": "dft", "known_error": "In our tests HSE06 closed several narrow gaps, of up to 0.3 eV, and an optical one of 0.75 eV. A zero can also be false where the real crystal has a lower symmetry."}, "caution": "The crystal's structure or ground state is in some doubt; see the notes after the results.", "values": {"band_gap_eV": 0.0, "band_gap_with_spin_orbit_eV": 0.0}, "structure": {"cell": {"a": 6.724, "c": 13.279}, "sites": [["Cd", "4a", 0, 0, 0], ["Sn", "4b", 0, 0, 0.5], ["Bi", "8d", 0.2459, 0.25, 0.125]], "relaxed_in": "r²SCAN+rVV10", "starting_structure": "a calculated one from the Alexandria database"}, "ground_state": {"method": "r²SCAN+rVV10", "program": "dft", "energy_above_hull_meV_per_atom": 82, "band_gap_eV": 0.0, "band_gap_with_spin_orbit_eV": 0.0, "magnetic_order": "none"}, "notes_on_the_results": {"notes": ["The bands touch, cross or nearly do, so any gap is under 0.05 eV.", "The band edges aren't followed once the gap has closed, so how far the bands overlap or have crossed is unknown.", "When HSE06 is made self-consistent with spin–orbit coupling, any gap is still under 0.05 eV.", "The remaining notes are on the crystal's structure and ground state.", "The ground state's bands, in r²SCAN+rVV10, touch or overlap only slightly, and that functional can close a real gap.", "Spin–orbit coupling takes the ground state's density of states at the Fermi level from 0.04 to 0.12 per eV per atom."]}, "run_times": {"this_property": ["HSE06 single point with band energies (8 atoms, 75 k-points, bands at 7 k-points): 58 s on 16 vCPUs (AMD EPYC).", "HSE06+SOC single point with band energies (8 atoms, 75 k-points, bands at 3 k-points): 6.8 min on 32 vCPUs (AMD EPYC).", "Together these used 3.9 vCPU-hours."]}}